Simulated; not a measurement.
{"formula": "HfFeRuAl", "space_group": "F-43m", "property": "orbital make-up of the electronic states", "method": {"name": "r²SCAN, with Löwdin's projections of the states", "program": "our DFT code", "known_error": "In our tests on 61 crystals, our DFT code and VASP agreed within 0.05 eV on a centre and 1 point on a share nine times in ten, but another choice of orbitals often changes a share by 10 to 60% of itself, and typically moves a centre by 0.1 eV, or by 0.3 for an early metal's d and 0.7 for a metal's p."}, "notes": ["Our DFT code projects the states on free atoms' orbitals, made orthogonal by Löwdin's method, and our own script averages over energy, so counts and shares are approximate.", "A shell's centre is the mean energy of the middle 80% of its filled states, over all its element's atoms, and its marks are the means around their 10% and 90% points. Its count includes its share of the bonds, so a formally empty shell has one too.", "Energies are from the Fermi level, and states are counted down to −12 eV, or −17 for Hf 5d and Al 3p. A shell may have gaps between its marks, so its centre is a mean and needn't be a level. Weight in a distant band can pull a mark far out, and the centre too.", "Densities of states are of both spins, and are converged to about 5%, except beside narrow peaks and in dips. Those at the Fermi level are averaged over about 0.1 eV, so beside a steep edge they take in its tail.", "The rest of the states lies in shells that aren't named, such as most elements' outer s, or in no orbital, as between the atoms. Most metals' empty p shells aren't projected on, so their neighbours' counts and shares take in part of that weight.", "These states are calculated without spin–orbit coupling, which would split Hf 5d.", "The remaining notes are on the crystal's structure and ground state.", "r²SCAN puts the magnetic metals Cr, Fe and Co too low in energy beside many of their compounds, so one that has been made can seem unstable, most of all where that element is among its competing phases.", "r²SCAN can give a metal moments that are too large, or that the real one lacks, and can choose the wrong order."], "caution": "The crystal's structure or ground state is in some doubt; see the notes after the results.", "structure": {"cell": {"a": 6.178}, "sites": [["Hf", "4a", 0, 0, 0], ["Fe", "4c", 0.25, 0.25, 0.25], ["Ru", "4d", 0.75, 0.75, 0.75], ["Al", "4b", 0.5, 0.5, 0.5]], "relaxed_in": "r²SCAN", "starting_structure": "a calculated one from the Open Quantum Materials Database"}, "values": {"filled_shells": {"Hf 5d": {"electrons_per_atom": 3.1, "centre_eV": -2.74, "lower_mark_eV": -5.5, "upper_mark_eV": -0.8}, "Fe 3d": {"electrons_per_atom": 6.8, "centre_eV": -2.06, "lower_mark_eV": -3.7, "upper_mark_eV": -0.6}, "Ru 4d": {"electrons_per_atom": 7.5, "centre_eV": -2.55, "lower_mark_eV": -4.4, "upper_mark_eV": -1.1}, "Al 3p": {"electrons_per_atom": 2.3, "centre_eV": -3.29, "lower_mark_eV": -5.6, "upper_mark_eV": -0.8}}, "states_at_the_fermi_level_per_eV_per_atom": 0.18, "mean_states_per_eV_per_atom_in_ranges_from_the_fermi_level": {"−1.5 to 0 eV": 0.88, "−0.3 to 0 eV": 0.15, "0 to 0.3 eV": 0.56, "0 to 1.5 eV": 0.52}, "shares_at_the_fermi_level_percent": {"Fe 3d": 54, "Ru 4d": 15, "Hf 5d": 12, "Al 3p": 9, "the rest": 10}, "states_at_the_fermi_level_per_eV_per_atom_of_its_element": {"Hf 5d": 0.081, "Fe 3d": 0.38, "Ru 4d": 0.11, "Al 3p": 0.062}}, "ground_state": {"method": "r²SCAN", "program": "our DFT code", "energy_above_hull_meV_per_atom": 116, "magnetic_order": "antiferromagnetic"}, "notes_on_the_results": {"notes": ["Within 1.5 eV of the Fermi level the density of states, per eV and atom and averaged over about 0.1 eV, is highest (1.53) at −0.70 eV. Within 1.5 eV of the Fermi level it is lowest (0.11) at −0.10 eV.", "The remaining notes are on the crystal's structure and ground state.", "A non-collinear magnetic order, of which none was calculated, is likely to be lower.", "In its magnetic order, a distortion strains the crystal by up to 2.8%, which is averaged out in the structure that is given."]}, "run_times": {"this_property": ["Our DFT code, r²SCAN single point with density of states (16 atoms, 7×7×7 k-mesh, 12×12×12 k-mesh for the density of states, spin-polarised): 3.5 min on 16 vCPUs (Intel Xeon)."]}}